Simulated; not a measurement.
{"formula": "TlAlSiO4", "space_group": "Pnma", "property": "spin–orbit splittings at the band edges", "method": {"name": "r²SCAN with spin–orbit coupling", "program": "dft", "known_error": "In our tests on 11 semiconductors with no atom heavier than tellurium, r²SCAN's split-off energies were typically 5% under the measured ones (in Carrier and Wei, arXiv:cond-mat/0403409), while its gaps are usually too narrow, and its spin splittings have had only one test against measurement (Sakano et al., arXiv:1205.3005)."}, "notes": ["The bands, and so the gap, were made self-consistent with spin–orbit coupling, with no atom moved.", "The crystal has an inversion, which with time reversal keeps every level twofold, so no band's spins are split.", "Coordinates of k are in the reciprocal axes of the conventional cell.", "The remaining notes are on the crystal's structure and ground state.", "The gap in r²SCAN is typically 20 to 30% too narrow, by our tests.", "With spin–orbit coupling a gap in r²SCAN is usually too narrow, so it needn't be nearer the real one than the gap without."], "caution": "The crystal's structure or ground state is in some doubt; see the notes after the results.", "structure": {"cell": {"a": 8.198, "b": 5.408, "c": 9.51}, "sites": [["Tl", "4c", 0.009, 0.25, 0.1834], ["Al", "4c", 0.3079, 0.25, 0.9124], ["Si", "4c", 0.2087, 0.25, 0.5731], ["O", "4c", 0.0148, 0.25, 0.562], ["O", "4c", 0.269, 0.25, 0.734], ["O", "8d", 0.2146, 0.5075, 0.9932]], "relaxed_in": "r²SCAN", "starting_structure": "a measured one from the Crystallography Open Database"}, "values": {"r²SCAN_gap_without_the_coupling_eV": 3.95, "r²SCAN_gap_with_the_coupling_eV": 3.73, "valence_top_at": "zone-boundary point k = (0, 0.5, 0.5)", "conduction_bottom_at": "Γ", "valence_spin_splitting_meV": 0, "valence_spin_splitting_coefficient_α_eV_Å": 0, "conduction_spin_splitting_meV": 0, "conduction_spin_splitting_coefficient_α_eV_Å": 0}, "ground_state": {"method": "r²SCAN", "program": "dft", "energy_above_hull_meV_per_atom": 0, "magnetic_order": "none"}, "notes_on_the_results": {"notes": ["Without the coupling, neither edge is a threefold level that lies clear of the other bands, so no split-off energy is given.", "The remaining notes are on the crystal's structure and ground state.", "The crystal's relaxation began in space group P2_1/c with 28 atoms in the primitive cell, and ended within 0.03 Å of the higher symmetry of space group Pnma.", "Learned potentials relaxed some other structures of this formula and put them higher, and DFT didn't calculate them, so one may still be lower."]}, "run_times": {"this_property": ["r²SCAN+SOC single point with band energies (28 atoms, 24 k-points, with a search for the band edges over many further k-points): 24 s on 16 vCPUs (AMD EPYC)."]}}